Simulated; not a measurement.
{"formula": "Fe2Rh2Pt5", "space_group": "Fmmm", "property": "orbital make-up of the electronic states", "method": {"name": "r²SCAN, with Löwdin's projections of the states", "program": "our DFT code", "known_error": "In our tests on 61 crystals, our DFT code and VASP agreed within 0.05 eV on a centre and 1 point on a share nine times in ten, but another choice of orbitals often changes a share by 10 to 60% of itself, and typically moves a centre by 0.1 eV, or by 0.3 for an early metal's d and 0.7 for a metal's p."}, "notes": ["Our DFT code projects the states on free atoms' orbitals, made orthogonal by Löwdin's method, and our own script averages over energy, so counts and shares are approximate.", "A shell's centre is the mean energy of the middle 80% of its filled states, over all its element's atoms, and its marks are the means around their 10% and 90% points. Its count includes its share of the bonds, so a formally empty shell has one too.", "Energies are from the Fermi level, and states are counted down to −12 eV. A shell may have gaps between its marks, so its centre is a mean and needn't be a level. Weight in a distant band can pull a mark far out, and the centre too.", "Densities of states are of both spins, and are converged to about 5%, except beside narrow peaks and in dips. Those at the Fermi level are averaged over about 0.1 eV, so beside a steep edge they take in its tail.", "The rest of the states lies in shells that aren't named, such as most elements' outer s, or in no orbital, as between the atoms. Most metals' empty p shells aren't projected on, so their neighbours' counts and shares take in part of that weight.", "These states are calculated without spin–orbit coupling, which would split Pt 5d.", "The remaining notes are on the crystal's structure and ground state.", "r²SCAN puts the magnetic metals Cr, Fe and Co too low in energy beside many of their compounds, so one that has been made can seem unstable, most of all where that element is among its competing phases.", "r²SCAN can give a metal moments that are too large, or that the real one lacks, and can choose the wrong order."], "structure": {"cell": {"a": 3.904, "b": 11.352, "c": 11.727}, "sites": [["Fe", "8i", 0, 0, 0.341], ["Rh", "8h", 0, 0.3337, 0], ["Pt", "4a", 0, 0, 0], ["Pt", "16m", 0, 0.159, 0.1687]], "relaxed_in": "r²SCAN", "starting_structure": "a calculated one from the Alexandria database"}, "values": {"filled_shells": {"Fe 3d": {"electrons_per_atom": 6.4, "centre_eV": -3.88, "lower_mark_eV": -5.9, "upper_mark_eV": -1.2}, "Rh 4d": {"electrons_per_atom": 8.3, "centre_eV": -2.56, "lower_mark_eV": -5.5, "upper_mark_eV": -0.5}, "Pt 5d": {"electrons_per_atom": 9.0, "centre_eV": -3.62, "lower_mark_eV": -6.1, "upper_mark_eV": -1.0}}, "states_at_the_fermi_level_per_eV_per_atom": 0.69, "mean_states_per_eV_per_atom_in_ranges_from_the_fermi_level": {"−1.5 to 0 eV": 1.17, "−0.3 to 0 eV": 0.74, "0 to 0.3 eV": 0.65, "0 to 1.5 eV": 0.89}, "shares_at_the_fermi_level_percent": {"Pt 5d": 41, "Rh 4d": 34, "Fe 3d": 13, "the rest": 12}, "states_at_the_fermi_level_per_eV_per_atom_of_its_element": {"Fe 3d": 0.39, "Rh 4d": 1.06, "Pt 5d": 0.51}}, "ground_state": {"method": "r²SCAN", "program": "our DFT code", "energy_above_hull_meV_per_atom": 27, "magnetic_order": "ferromagnetic"}, "notes_on_the_results": {"notes": ["Within 1.5 eV of the Fermi level the density of states, per eV and atom and averaged over about 0.1 eV, is highest (1.39) at −1.35 eV. Within 1.5 eV of the Fermi level it is lowest (0.63) at +0.25 eV."]}, "run_times": {"this_property": ["Our DFT code, r²SCAN single point with density of states (9 atoms, 10×10×10 k-mesh, 19×19×19 k-mesh for the density of states, spin-polarised): 2.2 min on 16 vCPUs (AMD EPYC)."]}}